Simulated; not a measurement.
{"formula": "SrN2I2", "space_group": "C2/m", "property": "refractive index and optical absorption", "method": {"name": "r²SCAN+rVV10 by independent particles, moved to HSE06's gap, without excitons, local fields, phonons or spin–orbit coupling", "program": "dft", "known_error": "In our tests on 54 crystals with direct gaps over 1.2 eV, it missed the refractive index measured below the gap by 3% on average, while Abbe numbers were about a quarter too high, and absorption near the edge was often only half the measured."}, "notes": ["Local fields would lower the index and the absorption most for light polarised perpendicular to its layers. In our tests on four layered semiconductors, that index less the one within the layers was 0.2 to 0.6 too high, so a large birefringence may be half the real one, and a small one many times too small or of the wrong sign. If p, d or f levels of I form a band edge, spin–orbit coupling mixes them, which can brighten a weak or forbidden transition, though not one that parity forbids.", "The onsets rest on HSE06's gap, which is too narrow in such halides, and leave out excitons, which lower a real edge and so take back part of that error. In our tests on five, that gap lay from 1.5 eV under the measured edge of absorption to 0.3 above it.", "Coordinates of k are in the reciprocal axes of the conventional cell.", "The remaining notes are on the crystal's structure and ground state.", "The gap in r²SCAN+rVV10 is typically 20 to 30% too narrow, by our tests.", "With spin–orbit coupling a gap in r²SCAN+rVV10 is usually too narrow, so it needn't be nearer the real one than the gap without."], "caution": "Some of these results are doubtful; see the notes after them.", "values": {"refractive_index_at_long_wavelengths": 1.72, "electronic_permittivity": 2.95, "refractive_index_at_589_nm": 1.76, "refractive_index_at_589_nm_by_polarisation": {"at 5° from c": 1.72, "along b": 1.75, "nearly perpendicular to the bc plane": 1.8}, "birefringence_at_long_wavelengths": 0.074, "birefringence_at_589_nm": 0.079, "abbe_number": 27, "onset_of_direct_absorption_at_1_per_μm_eV": 5.63, "onset_above_band_gap_eV": 0.46, "onset_of_direct_absorption_at_10_per_μm_eV": 5.68, "direct_absorption_at_589_nm_per_μm": 0, "efficiency_of_an_ideal_solar_cell_0.5_μm_thick_by_direct_absorption_percent": 0.0}, "structure": {"cell": {"a": 8.139, "b": 4.738, "c": 9.782, "beta": 91.68}, "sites": [["Sr", "2a", 0, 0, 0], ["N", "4i", -0.0666, 0, 0.4903], ["I", "4i", 0.3408, 0, 0.1866]], "relaxed_in": "r²SCAN+rVV10", "starting_structure": "a calculated one from the Alexandria database"}, "ground_state": {"method": "r²SCAN+rVV10", "program": "dft", "energy_above_hull_meV_per_atom": 24, "magnetic_order": "none"}, "notes_on_the_results": {"notes": ["Every transition is moved up by 0.62 eV, which makes the least direct gap 5.63 eV, as in HSE06. The band gap in HSE06 is 5.18 eV, and without phonons nothing is absorbed between the two.", "The transition across r²SCAN+rVV10's least direct gap, at a point near k = (0.38, 0.39, 0.17), is weak: its Kane energy 2|p|²/m is 0.79 eV, as a mean over polarisations. The first transition at that point whose mean Kane energy is 1 eV or more lies 0.07 eV higher. But absorption is strong just above that gap, so the transition across the least direct gap doesn't describe the edge.", "Up to 13 eV, the mean ε₂, smoothed by 0.1 eV, has peaks of 4.0 at 6.1 eV, 5.7 at 7.9 eV, 4.1 at 10.9 eV and 1.6 at 11.9 eV.", "Spin–orbit coupling, which is left out, narrows the least direct gap by 0.28 eV, and may move the onsets by as much.", "The remaining notes are on the crystal's structure and ground state.", "The crystal's relaxation moved far from the starting structure."]}, "run_times": {"this_property": ["HSE06 single point with band energies (5 atoms, 30 k-points, bands at 6 k-points): 16 s on 16 vCPUs (Intel Xeon).", "r²SCAN+rVV10 single point with independent-particle optics (5 atoms, 96 k-points, 48-point k-mesh for the optics, 65 bands, k·p interpolation between the k-points): 59 s on 4 vCPUs (Intel Xeon).", "r²SCAN+rVV10 single point with independent-particle optics (5 atoms, 96 k-points, 1 k-point for the optics, 23 empty bands): 32 s on 4 vCPUs (Intel Xeon).", "Together these used 10 vCPU-minutes."]}}